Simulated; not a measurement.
{"formula": "Tl3USn2S6", "space_group": "C2/m", "property": "Bader charges", "method": {"name": "r²SCAN+rVV10, with Bader's analysis of the density", "program": "our DFT code", "known_error": "In our tests on over 100 crystals, our DFT code's and VASP's mean charges of an element differed by 0.01 e in the median, and by about 0.3 e at most, in perchlorates, where our DFT code's match a calculation with all the electrons."}, "notes": ["A Bader charge is not an oxidation state: in a salt it's usually smaller, and in an alloy it also counts how the atoms share the space.", "Our own script averages the atoms' charges, and gives any maximum of the density on a bond between two like atoms of a non-metal or metalloid to those atoms.", "The values leave out spin–orbit coupling.", "The remaining notes are on the crystal's structure and ground state.", "A partly filled 5f shell has several states in r²SCAN, and a calculation can end in one that is up to 0.1 eV per atom above the lowest, with another gap and another ranking of the magnetic orders.", "The ground state's moments on uranium are the spins alone, without the orbital moments that spin–orbit coupling brings. The real moments on uranium, and their order, may be quite different, or they may vanish.", "r²SCAN puts the filled 5f levels of uranium too high and the empty ones too low, so the real gap may be much wider than r²SCAN's.", "With spin–orbit coupling a gap in r²SCAN+rVV10 is usually too narrow, so it needn't be nearer the real one than the gap without.", "r²SCAN+rVV10 can choose the wrong magnetic order, or give one to a crystal that really has none."], "structure": {"cell": {"a": 7.189, "b": 12.301, "c": 7.562, "beta": 107.83}, "sites": [["Tl", "2a", 0, 0, 0], ["Tl", "4g", 0, 0.3283, 0], ["U", "2d", 0, 0.5, 0.5], ["Sn", "4h", 0, 0.1671, 0.5], ["S", "4i", 0.2658, 0, 0.7113], ["S", "8j", 0.2192, 0.3454, 0.6987]], "relaxed_in": "r²SCAN+rVV10", "starting_structure": "a calculated one from the Alexandria database"}, "values": {"mean_charges_e": {"Tl": 0.6, "U": 2.11, "Sn": 1.11, "S": -1.02}, "mean_basin_volumes_Å3": {"Tl": 30.0, "U": 18.7, "Sn": 22.2, "S": 27.5}}, "ground_state": {"method": "r²SCAN+rVV10", "program": "our DFT code", "energy_above_hull_meV_per_atom": 5, "magnetic_order": "antiferromagnetic"}, "run_times": {"this_property": ["Our DFT code, r²SCAN+rVV10 single point with Bader charges (24 atoms, 81 k-points, spin-polarised): 42 s on 16 vCPUs (AMD EPYC)."]}}